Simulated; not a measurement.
{"formula": "Pt(HF2)F4", "space_group": "C2/m", "property": "Bader charges", "method": {"name": "r²SCAN+rVV10, with Bader's analysis of the density", "program": "our DFT code", "known_error": "In our tests on over 100 crystals, our DFT code's and VASP's mean charges of an element differed by 0.01 e in the median, and by about 0.3 e at most, in perchlorates, where our DFT code's match a calculation with all the electrons."}, "notes": ["Sites are numbered by element in the order of the structure's list, and are given only where an element's atoms differ by 0.05 e or more.", "A Bader charge is not an oxidation state: in a salt it's usually smaller, and in an alloy it also counts how the atoms share the space.", "Our own script averages the atoms' charges, and gives any maximum of the density on a bond between two like atoms of a non-metal or metalloid to those atoms.", "The values leave out spin–orbit coupling.", "The remaining notes are on the crystal's structure and ground state.", "Without a U, the gap in r²SCAN+rVV10 of a compound with moments on an open d shell can be several times too narrow.", "With spin–orbit coupling a gap in r²SCAN+rVV10 is usually too narrow, so it needn't be nearer the real one than the gap without.", "The magnetic orders were compared without spin–orbit coupling, which is strong on Pt, and can change which is lowest.", "r²SCAN+rVV10 can choose the wrong magnetic order, or give one to a crystal that really has none."], "values": {"mean_charges_e": {"Pt": 2.31, "H": 0.75, "F": -0.51}, "charges_of_unlike_sites_e": {"F1": -0.58, "F2": -0.47}, "mean_basin_volumes_Å3": {"Pt": 11.2, "H": 0.8, "F": 14.0}}, "structure": {"cell": {"a": 4.976, "b": 8.273, "c": 5.249, "beta": 117.4}, "sites": [["Pt", "2a", 0, 0, 0], ["H", "2c", 0, 0, 0.5], ["F", "4i", 0.1777, 0, 0.7364], ["F", "8j", 0.229, 0.3412, 0.7686]], "relaxed_in": "r²SCAN+rVV10", "starting_structure": "a calculated one from the Alexandria database"}, "ground_state": {"method": "r²SCAN+rVV10", "program": "our DFT code", "energy_above_hull_meV_per_atom": 4, "magnetic_order": "antiferromagnetic"}, "run_times": {"this_property": ["Our DFT code, r²SCAN+rVV10 single point with Bader charges (16 atoms, 256 k-points, spin-polarised): 16 s on 16 vCPUs (AMD EPYC)."]}}